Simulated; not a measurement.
{"formula": "Cd3ZnTe4", "space_group": "I-42m", "property": "point defect", "of": {"defect": "Zn vacancy"}, "method": {"name": "r²SCAN+rVV10 supercell at one k-point, searched from several starting structures in PBEsol, corrected for its size, and set against HSE06's band edges", "program": "VASP 6.6.1, with our DFT code for the band edges and the permittivity, and pydefect 0.10.1 for the correction", "known_error": "This sort of defect wasn't checked systematically, but donors' levels deeper than 0.1 eV were 0.4 eV from measured ones on average, and anion vacancies' 0.6 eV; formation energies were 0.5 eV off for Schottky and Frenkel pairs, nearly all in halides, and a like calculation of neutral oxygen vacancies was 0.8 eV off."}, "notes": ["Charges from +4 to −2 were calculated, in a supercell of 48 atoms whose images lie 12.0 Å apart. There, at one mean-value k-point, away from Γ, VASP relaxed 27 defect structures with PBEsol, and then, with r²SCAN+rVV10, the best at each charge that the defect held. A relaxation stops, often at its first step in the second functional, once it is predicted to gain under 4 meV more in the first or 8 meV in the second, and that gain is counted. One that runs out of steps may have up to 50 meV left. The size correction (after Kumagai and Oba) uses a static permittivity of 10.4 to 10.5 by axis.", "At a charge of 0 or above, the vacancy's holes can bond the anions around it in many ways. So further starting structures brought those anions together, or moved one towards the empty site. The most promising new structures, if any, were also relaxed in r²SCAN+rVV10, and count where it finds them clearly lower. A still lower one isn't ruled out.", "The remaining notes are on the crystal's structure and ground state.", "The gap in r²SCAN+rVV10 is typically 20 to 30% too narrow, by our tests.", "With spin–orbit coupling a gap in r²SCAN+rVV10 is usually too narrow, so it needn't be nearer the real one than the gap without."], "caution": "Some of these results are doubtful; see the notes after them.", "values": {"host_band_gap_eV": 1.71, "stable_charges": [0, -1, -2], "transition_levels": [{"charges": "0/-1", "above_valence_band_eV": 0.33, "below_conduction_band_eV": 1.38}, {"charges": "-1/-2", "above_valence_band_eV": 0.46, "below_conduction_band_eV": 1.26}], "formation_energy_with_fermi_level_at_valence_band_top_eV": {"+4": 2.62, "+3": 2.06, "+2": 1.88, "+1": 1.85, "0": 1.81, "-1": 2.14, "-2": 2.59}, "formation_energy_with_fermi_level_in_mid_gap_eV": 0.88, "growth_for_these_energies": {"favours_the_defect": "most", "chemical_potentials_from_elements_at_0_K_eV": {"Zn": -1.07}, "in_equilibrium_with": ["elemental Te", "solid ZnTe from the Materials Project"]}, "opposite_growth": {"chemical_potentials_from_elements_at_0_K_eV": {"Zn": -0.04}, "in_equilibrium_with": ["elemental Cd", "solid CdTe from the Materials Project", "solid ZnTe from the Materials Project"], "adds_to_formation_energy_eV": 1.03}, "unpaired_electrons": {"0": 0, "-1": 1, "-2": 0}}, "structure": {"cell": {"a": 6.409, "c": 12.79}, "sites": [["Cd", "2a", 0, 0, 0], ["Cd", "4d", 0, 0.5, 0.25], ["Zn", "2b", 0, 0, 0.5], ["Te", "8i", 0.2377, 0.2377, 0.3803]], "relaxed_in": "r²SCAN+rVV10", "starting_structure": "a calculated one from the Alexandria database"}, "ground_state": {"method": "r²SCAN+rVV10", "program": "our DFT code", "energy_above_hull_meV_per_atom": 4, "magnetic_order": "none"}, "notes_on_the_results": {"notes": ["Aligned by the mean electrostatic potential, HSE06's valence-band top lies 0.23 eV below r²SCAN+rVV10's, and its conduction-band bottom 0.19 eV above r²SCAN+rVV10's, whose gap is 1.29 eV with the supercell's settings. These values leave out spin–orbit coupling, which narrows the ground state's gap by 0.27 eV. Unless it is said below, a deep level stays put while those edges move, so its depth changes by that edge's shift.", "No positive state was found to be stable in the gap (though the crossing (+1/0) lies only 0.05 eV inside the valence band). At a charge of −1 the hole has a wide orbital made of the band's own states, so that hole's energy is counted from the valence-band top, and moves with it from r²SCAN to HSE06.", "At a charge of −2, its 4 nearest Te (at first 2.64 Å away) move about 0.2 Å inwards. At a charge of −1, with one unpaired electron, its 4 nearest Te (at first 2.64 Å away) move about 0.2 Å inwards. At a charge of 0, its 4 nearest Te (at first 2.64 Å away) move by 0.1 to 0.6 Å inwards, and two Te have formed a bond of 2.79 Å.", "At a charge of +2 it or the atoms near it can rearrange, but the best such structure that was found misses being stable by 0.07 eV where it comes nearest: one Te atom nearby moves 2.0 Å towards the site, and then has 2 Te at 2.80 Å and 1 Cd at 3.23 Å.", "These energies put the crystal 4 meV per atom above its competing phases of other formulas, which is within the functional's error, so it is taken as level with them, which narrows the chemical potentials' range or fixes them.", "The following capture's numbers are only for information, and aren't settled, since a carrier has a wide orbital, which so small a cell confines. At a charge of −1 the defect can capture an electron from the conduction-band bottom, which frees 1.26 eV. The atoms then move, by 1.3 amu^½ Å in mass-weighted distance, and give 0.08 eV to phonons, so the emission peaks at 1.18 eV. Of that relaxation, 0.06 eV is the correction for the cell's size, mostly for the ions' polarisation beyond it. The motion and its forces are only those within the cell. They relax too little within the cell for the phonons' energy to be told from noise, but by a classical estimate the band is 0.15 eV wide at half its height at 300 K. As it came, that energy is 16 meV, for a Huang–Rhys factor of 4.8, which is only for information. The two states' parabolas cross 4.5 eV up, which is the classical barrier to capture without light. Any error in HSE06's gap passes into these energies.", "With the Fermi level less than 0.41 eV below the conduction-band bottom its energy is below zero, so it would form until it had pushed the Fermi level back.", "At a charge of +1, where it isn't stable, the last carriers may be the band's own, which only so small a cell holds near the defect. The size correction reaches 2.0 eV, so the energy at a charge of +4 is less sure. The charge −1 is stable by only 0.06 eV, which is within this method's error, so it may not be stable at all. Only the nearest neighbours are listed, so longer bonds may be left out."]}, "run_times": {"this_property": ["Our DFT code, r²SCAN single point, 2 runs (8 atoms): 5 s (32 k-points) and 12 s (147 k-points) on 4 vCPUs (Intel Xeon).", "Our DFT code, r²SCAN single point with band energies, 3 runs (8 atoms): from 6 s (32 k-points, bands at 3 k-points) to 19 s (32 k-points, bands at 39 k-points) on 4 vCPUs, summing to 40 s.", "Our DFT code, HSE06 single point (8 atoms, 75 k-points): 46 s on 16 vCPUs (Intel Xeon).", "Our DFT code, r²SCAN DFPT Γ-point phonons, permittivity and Born charges with their ground state (8 atoms, 5×5×5 k-mesh, 7×7×7 k-mesh for the density and further k-points of its own for the field's response): 4.1 min on 4 vCPUs (Intel Xeon 6975P-C).", "pydefect, finite-size charge corrections, 30 runs: 2 to 3 s each on 4 vCPUs, summing to 65 s.", "Its runs, timed or not, include those on the perfect crystal, and any on an element, but not those behind its hull of competing phases."]}}